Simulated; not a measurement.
{"material": "amorphous SiO₂/largely crystalline HfO₂ with an oxide layer of 75% Mg and 25% W", "family": "dipole layers between amorphous silica and largely crystalline hafnia", "design": {"dopant": "Mg", "codopant": "W", "share": 25}, "added_cations_1e14_per_cm2": {"Mg": 5.44, "W": 1.81}, "method": "Learned potentials made this structure. NEP89 quenched the two films, and PET-MAD relaxed them, and then, with every mass set to 25 u, melted the middle of the stack at 5000 K, held it at 3200 K for 4.5 ps, cooled it to 1400 K in 9 ps and then to 100 K, and relaxed it. r²SCAN at 500 eV (PAW, Γ point, dipole correction) then relaxed it for up to 12 steps, towards 0.12 eV/Å. Atoms tagged 0 stayed where the potentials put them, and those tagged 2 moved as one body. The undoped stacks' and crystalline oxides' values were calculated beforehand in the DFT code, with the same PAW files. A threshold shift is the vacuum step of a blank, which is the same stack with a layer of HfO₂, less this stack's.", "check_against_measurements": "This method missed its check: for six elements, differences between mean shifts were 0.32 V off, where 0.25 was allowed and predicting no change gives 0.44. That supports a large change's direction, and not its size. The other quantities are unchecked. No measured shift was compared for W.", "limits": "There is no silicon channel, gate metal or fixed charge, and the layer was put at the interface by hand. The potentials have no explicit long-range electrostatics. PET-MAD's energies favour large dipoles more than r²SCAN's do, so it probably exaggerates differences between layers. The slab's free faces can set its gap. The melt's height is fixed by an assumed volume for each oxide, which the added thickness mostly repeats.", "note": "This is one small glass. Its step scatters from glass to glass by 0.6 to 1.2 V, depending on the layer, so only the mean of many is a prediction. A state's shares are as the DFT code divides it among the atoms, and another division would give other shares.", "zero_of_the_shifts": "The blank only adds HfO₂ to HfO₂, which should shift nothing, yet its vacuum step lies 0.26 ± 0.05 V from that of the stack with no layer, for an unknown cause. So the zero of these shifts is unsure by about that much, and those from the blank were mostly more negative than the measured ones. This layer's mean shift is negative from the blank and positive from the stack with no layer, so the calculation doesn't show which way it moves a threshold.", "threshold_shift_of_all_cells_V": {"mean": -0.252, "standard_error": 0.067, "cells": 127, "mean_from_the_stack_with_no_layer": 0.016}, "r2SCAN": {"vacuum_step_hafnia_less_silica_eV": -1.369, "slab_gap_eV": 3.136, "highest_filled_state_shares": {"O": 0.94, "Si": 0.02, "Hf": 0.03, "W": 0.0, "Mg": 0.01}, "lowest_empty_state_shares": {"O": 0.39, "Si": 0.0, "Hf": 0.03, "W": 0.56, "Mg": 0.01}, "threshold_shift_V": -0.058, "largest_force_left_eV_per_angstrom": 0.121, "dopants": {"Mg": {"effective_coordination_number": 3.74, "oxygen_bond_angstrom": 1.986, "share_of_its_oxygens_on_Si": 0.48, "share_of_its_oxygens_on_Hf": 0.48}, "W": {"effective_coordination_number": 4.36, "oxygen_bond_angstrom": 1.841, "share_of_its_oxygens_on_Si": 0.22, "share_of_its_oxygens_on_Hf": 0.44}}, "Si_O_Si_bridges": 39, "oxygens_on_one_Si": 18, "O_O_bonds": 0}, "structure_from_the_learned_potentials": {"cell_angstrom": [10.5, 10.5, 29.0], "elements": "O Si Si Si O O O Si O O O Si Si O Si O Si Si Si O Si O O Si O O O Si Si O O O O O Si O O Si O O Si O O O O Si O O Si O O O O Si O Si O O O Si Si O O Si O O O O O O O O O O O O O O O Hf O O O Hf O O O Hf O O Hf O Hf O O O O Hf O O O Hf O O Hf O O Hf Hf Hf O O O Hf O Hf O O O O O Hf Hf Hf Hf O O O Hf Hf O O Hf O O O Hf Hf Hf O Hf O O O W Mg O Mg O O Mg O W O O O Mg Mg O O Mg O O O", "tags": "00111100000110111001000110100110001110100111110011010100111110001101111012212111111212121221211121122221122121122121221212122111122212221121222111111111111111111111", "positions_angstrom": [[3.377, 3.662, 6.034], [4.443, 4.417, 7.018], [7.222, 6.672, 9.151], [3.451, 0.41, 12.602], [4.891, 6.859, 12.701], [2.51, 7.054, 14.234], [4.053, 10.207, 8.483], [3.452, 9.07, 7.48], [10.32, 10.194, 5.848], [0.429, 7.787, 7.131], [9.6, 4.135, 7.346], [5.245, 0.019, 18.364], [4.612, 9.648, 10.049], [0.727, 4.237, 5.39], [5.816, 2.422, 12.12], [6.114, 10.025, 10.322], [1.036, 6.805, 14.892], [1.226, 7.245, 8.479], [0.24, 4.218, 8.464], [4.944, 8.052, 15.193], [5.361, 7.169, 6.962], [0.87, 9.965, 8.302], [9.397, 2.346, 5.357], [10.358, 8.512, 12.964], [0.735, 1.359, 10.119], [4.699, 8.564, 6.576], [0.269, 3.026, 12.101], [9.644, 3.925, 5.759], [10.428, 0.563, 8.978], [5.15, 0.14, 16.746], [9.319, 10.126, 9.749], [4.219, 6.012, 6.895], [7.773, 5.666, 7.99], [6.551, 6.678, 5.97], [1.457, 2.184, 11.313], [5.194, 3.093, 10.778], [10.137, 3.99, 9.911], [0.819, 9.331, 6.802], [4.766, 1.375, 12.772], [2.749, 7.837, 8.318], [1.814, 3.294, 6.237], [8.415, 7.68, 9.437], [2.101, 1.314, 12.495], [3.558, 10.28, 11.118], [6.013, 3.631, 13.229], [5.054, 6.665, 11.084], [6.019, 4.172, 6.625], [0.948, 5.666, 8.576], [9.546, 8.541, 10.166], [7.316, 1.817, 11.956], [9.992, 1.498, 7.724], [10.249, 6.986, 13.836], [1.41, 1.772, 5.826], [3.939, 3.917, 10.158], [2.364, 9.515, 6.352], [7.235, 5.285, 6.48], [5.515, 1.154, 19.548], [2.562, 3.184, 10.631], [0.473, 7.886, 9.788], [10.449, 4.559, 11.438], [5.561, 6.872, 14.244], [4.112, 3.984, 8.543], [5.928, 7.349, 8.49], [10.37, 1.303, 6.143], [6.549, 6.211, 10.582], [1.11, 5.582, 11.672], [1.483, 3.366, 7.835], [9.195, 8.526, 11.772], [4.395, 8.013, 10.463], [9.004, 4.822, 12.098], [3.973, 5.462, 10.747], [8.346, 4.826, 5.364], [1.595, 9.205, 19.666], [3.401, 5.285, 21.826], [10.4, 0.034, 21.823], [8.7, 6.629, 20.073], [6.9, 7.812, 21.635], [3.873, 9.761, 18.816], [9.444, 3.899, 17.213], [1.886, 0.326, 18.417], [3.491, 4.797, 18.081], [1.61, 1.598, 20.06], [7.024, 6.404, 18.098], [10.401, 3.811, 23.211], [10.26, 9.306, 17.83], [8.649, 2.517, 23.583], [8.325, 10.022, 16.35], [1.651, 1.148, 22.105], [1.062, 5.521, 15.833], [5.15, 7.77, 23.591], [3.401, 3.81, 23.208], [5.018, 5.434, 14.941], [5.152, 1.147, 22.105], [4.229, 2.857, 15.481], [9.693, 1.619, 15.591], [5.33, 3.829, 19.52], [3.399, 2.558, 21.622], [6.645, 10.473, 15.351], [6.902, 1.976, 15.104], [1.654, 4.957, 23.642], [3.401, 0.032, 21.82], [8.651, 6.403, 22.122], [1.65, 2.517, 23.576], [6.642, 3.992, 16.635], [1.675, 5.687, 17.763], [8.651, 10.214, 23.639], [10.402, 5.287, 21.83], [7.038, 7.751, 19.521], [10.4, 9.067, 23.218], [3.061, 8.763, 15.433], [2.862, 7.41, 17.537], [5.151, 2.516, 23.577], [10.393, 2.562, 21.624], [10.43, 10.038, 15.897], [5.151, 4.956, 23.641], [10.409, 7.95, 19.479], [10.392, 7.814, 21.636], [8.648, 7.771, 23.597], [8.602, 1.316, 20.024], [6.899, 2.56, 21.623], [0.973, 8.23, 15.683], [8.65, 1.15, 22.108], [6.968, 2.714, 19.496], [5.153, 6.399, 22.119], [6.902, 3.809, 23.21], [6.58, 9.549, 18.568], [8.693, 9.063, 19.768], [1.292, 4.003, 19.016], [8.648, 0.004, 18.392], [3.401, 9.065, 23.214], [6.903, 5.285, 21.827], [1.652, 10.212, 23.636], [10.317, 2.728, 19.51], [5.15, 10.212, 23.637], [1.648, 7.771, 23.589], [8.653, 4.958, 23.643], [3.237, 7.926, 19.474], [3.28, 3.21, 19.358], [6.901, 9.065, 23.217], [1.707, 6.624, 19.92], [1.651, 6.4, 22.119], [6.902, 0.032, 21.823], [3.398, 7.81, 21.634], [10.354, 6.528, 18.085], [8.523, 2.852, 16.115], [2.349, 6.961, 12.19], [3.339, 9.959, 13.903], [7.248, 10.288, 11.816], [1.934, 10.36, 16.414], [10.456, 1.237, 18.133], [5.352, 5.404, 18.279], [9.959, 9.668, 14.007], [5.642, 3.696, 15.104], [6.745, 9.853, 13.598], [8.605, 3.876, 19.594], [8.562, 3.93, 14.607], [8.736, 5.461, 18.402], [8.651, 2.999, 12.787], [1.288, 8.562, 12.339], [5.075, 6.961, 19.848], [8.616, 5.807, 13.707], [3.238, 1.787, 18.102], [7.126, 6.799, 14.168], [7.703, 1.856, 17.678]]}, "structure_after_r2SCAN": {"cell_angstrom": [10.5, 10.5, 29.0], "elements": "O Si Si Si O O O Si O O O Si Si O Si O Si Si Si O Si O O Si O O O Si Si O O O O O Si O O Si O O Si O O O O Si O O Si O O O O Si O Si O O O Si Si O O Si O O O O O O O O O O O O O O O Hf O O O Hf O O O Hf O O Hf O Hf O O O O Hf O O O Hf O O Hf O O Hf Hf Hf O O O Hf O Hf O O O O O Hf Hf Hf Hf O O O Hf Hf O O Hf O O O Hf Hf Hf O Hf O O O W Mg O Mg O O Mg O W O O O Mg Mg O O Mg O O O", "tags": "00111100000110111001000110100110001110100111110011010100111110001101111012212111111212121221211121122221122121122121221212122111122212221121222111111111111111111111", "positions_angstrom": [[3.377, 3.662, 6.034], [4.443, 4.417, 7.018], [7.249, 6.698, 9.117], [3.552, 0.531, 12.521], [5.244, 6.912, 12.712], [2.729, 7.202, 13.994], [4.053, 10.207, 8.483], [3.452, 9.07, 7.48], [10.32, 10.194, 5.848], [0.429, 7.787, 7.131], [9.6, 4.135, 7.346], [5.34, 0.116, 18.05], [4.672, 9.66, 10.008], [0.727, 4.237, 5.39], [5.885, 2.534, 12.044], [6.205, 9.954, 10.149], [1.257, 6.924, 14.64], [1.226, 7.245, 8.479], [0.24, 4.218, 8.464], [5.268, 8.307, 15.076], [5.361, 7.169, 6.962], [0.87, 9.965, 8.302], [9.397, 2.346, 5.357], [10.459, 8.598, 12.797], [0.731, 1.384, 10.117], [4.699, 8.564, 6.576], [0.343, 3.109, 12.092], [9.644, 3.925, 5.759], [10.428, 0.563, 8.978], [5.162, 0.259, 16.449], [9.306, 10.155, 9.765], [4.219, 6.012, 6.895], [7.773, 5.666, 7.99], [6.551, 6.678, 5.97], [1.483, 2.237, 11.285], [5.236, 3.183, 10.718], [10.13, 4.013, 9.912], [0.819, 9.331, 6.802], [4.82, 1.537, 12.73], [2.749, 7.837, 8.318], [1.814, 3.294, 6.237], [8.428, 7.744, 9.312], [2.161, 1.364, 12.445], [3.69, 10.417, 11.042], [6.204, 3.729, 13.138], [5.171, 6.706, 11.115], [6.019, 4.172, 6.625], [0.948, 5.666, 8.576], [9.546, 8.544, 10.109], [7.365, 1.931, 11.753], [9.992, 1.498, 7.724], [10.435, 7.096, 13.648], [1.41, 1.772, 5.826], [3.956, 3.988, 10.154], [2.364, 9.515, 6.352], [7.235, 5.285, 6.48], [5.676, 1.216, 19.232], [2.583, 3.244, 10.601], [0.474, 7.893, 9.765], [10.517, 4.616, 11.415], [5.903, 7.03, 14.223], [4.112, 3.984, 8.543], [5.928, 7.349, 8.49], [10.37, 1.303, 6.143], [6.635, 6.238, 10.556], [1.179, 5.659, 11.552], [1.483, 3.366, 7.835], [9.223, 8.492, 11.698], [4.397, 8.043, 10.546], [9.098, 4.938, 12.112], [4.045, 5.526, 10.785], [8.346, 4.826, 5.364], [1.671, 9.286, 19.3], [3.482, 5.383, 21.48], [10.48, 0.132, 21.477], [8.778, 6.7, 19.718], [6.98, 7.91, 21.29], [3.99, 9.852, 18.556], [9.618, 3.831, 17.014], [2.065, 0.452, 18.154], [3.585, 4.904, 17.815], [1.661, 1.718, 19.72], [7.113, 6.484, 17.747], [10.482, 3.909, 22.865], [10.226, 9.257, 17.493], [8.73, 2.615, 23.237], [8.416, 10.162, 16.028], [1.731, 1.245, 21.759], [1.241, 5.607, 15.533], [5.23, 7.867, 23.245], [3.482, 3.907, 22.862], [5.457, 5.592, 14.954], [5.233, 1.244, 21.759], [4.302, 3.094, 15.243], [9.882, 1.727, 15.171], [5.362, 3.939, 19.342], [3.48, 2.656, 21.276], [6.665, 10.275, 15.082], [6.981, 2.022, 14.993], [1.735, 5.055, 23.296], [3.481, 0.129, 21.474], [8.731, 6.501, 21.777], [1.73, 2.615, 23.23], [6.561, 3.92, 16.778], [1.773, 5.747, 17.48], [8.731, 10.312, 23.293], [10.482, 5.385, 21.484], [7.111, 7.815, 19.175], [10.48, 9.164, 22.872], [3.236, 8.864, 15.313], [3.018, 7.505, 17.206], [5.231, 2.614, 23.231], [10.474, 2.66, 21.278], [10.554, 10.134, 15.665], [5.232, 5.054, 23.295], [10.471, 8.008, 19.138], [10.472, 7.912, 21.29], [8.728, 7.868, 23.252], [8.712, 1.408, 19.679], [6.98, 2.658, 21.277], [1.152, 8.342, 15.442], [8.73, 1.248, 21.762], [7.006, 2.851, 19.141], [5.233, 6.496, 21.773], [6.982, 3.907, 22.865], [6.66, 9.603, 18.181], [8.754, 9.136, 19.509], [1.361, 4.09, 18.711], [8.715, 0.022, 18.108], [3.481, 9.163, 22.868], [6.983, 5.383, 21.482], [1.732, 10.31, 23.29], [10.354, 2.79, 19.115], [5.23, 10.31, 23.291], [1.728, 7.868, 23.244], [8.733, 5.056, 23.297], [3.335, 8.01, 19.15], [3.344, 3.346, 19.112], [6.981, 9.162, 22.871], [1.8, 6.714, 19.567], [1.731, 6.498, 21.773], [6.982, 0.13, 21.477], [3.479, 7.908, 21.288], [10.442, 6.566, 17.753], [8.67, 2.772, 15.91], [2.403, 7.113, 11.903], [3.52, 10.033, 13.776], [7.433, 10.445, 11.493], [2.065, 10.447, 16.187], [10.566, 1.215, 17.763], [5.465, 5.427, 17.936], [10.062, 9.777, 13.8], [5.841, 3.746, 15.062], [6.903, 10.049, 13.271], [8.66, 3.962, 19.304], [8.442, 4.095, 14.617], [8.817, 5.513, 18.063], [8.501, 3.19, 12.732], [1.365, 8.714, 12.124], [5.167, 7.049, 19.526], [8.802, 5.952, 13.721], [3.424, 1.903, 17.884], [7.471, 7.145, 14.213], [7.852, 1.879, 17.409]]}, "run_times": ["melt and quench of 2 cells with the learned potential PET-MAD, 64 runs (164 atoms): 1,999 to 5,488 s each on 4 vCPUs (AMD EPYC, Intel Xeon).", "r²SCAN relaxation, 128 runs (164 atoms): 104 to 896 s each on 16 vCPUs (AMD EPYC, Intel Xeon).", "HSE06 single point, 4 runs (164 atoms): 408 to 715 s each on 16 vCPUs (AMD EPYC, Intel Xeon)."]}